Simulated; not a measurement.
{"formula": "MnNi2ZnN", "space_group": "P4/mmm", "property": "magnetic moments under pressure", "method": {"name": "r²SCAN, from cells of slightly less and more volume with the shape and atoms relaxed, at 0 K", "program": "dft", "known_error": "In our tests of r²SCAN on three strongly magnetic metals, the net moment's fall with pressure was within 12% of the measured one in two of them, but three times too small in YFe₂, and in 29 crystals whose d ln m/d ln V was 1 or more, another meta-GGA found no magnetic order in half, and typically differed by a factor of two in the rest."}, "notes": ["The remaining notes are on the crystal's structure and ground state.", "r²SCAN can give a metal moments that are too large, or that the real one lacks, and can choose the wrong order."], "values": {"log_moment_slope_with_log_volume": 0.7, "hydrostatic_bulk_modulus_GPa": 181}, "structure": {"cell": {"a": 3.798, "c": 3.797}, "sites": [["Mn", "1a", 0, 0, 0], ["Ni", "2e", 0, 0.5, 0.5], ["Zn", "1c", 0.5, 0.5, 0], ["N", "1b", 0, 0, 0.5]], "relaxed_in": "r²SCAN", "starting_structure": "a calculated one from the Alexandria database"}, "ground_state": {"method": "r²SCAN", "program": "dft", "energy_above_hull_meV_per_atom": 82, "magnetic_order": "antiferromagnetic"}, "notes_on_the_results": {"notes": ["With 2% less and more volume (steps of 0.02 in ln V), and the shape and atoms relaxed, in the same magnetic order, the pressure changes by +3.79 and −3.45 GPa, which is a bulk modulus of 181 GPa. Each 1% of volume changes a by 0.35% and c by 0.30%.", "The integral of the spin density's size, which is 0.76 μB per atom, changes by −1.43% when squeezed and by +1.39% when stretched, so d ln m/d ln V is 0.70."]}, "run_times": {"this_property": ["r²SCAN relaxation in a fixed cell, 5 runs (10 atoms, 810 k-points, spin-polarised, 1 step): 14 to 21 s each on 16 vCPUs (Intel Xeon), summing to 89 s."]}}